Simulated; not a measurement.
{"formula": "Ti2Pd2Ag2InAl", "space_group": "P-4m2", "property": "relaxed structure and formation energy", "method": {"name": "r²SCAN", "program": "dft", "known_error": "On alloys and other crystals with few anions or none in our tests, it missed measured formation enthalpies by 0.05 eV per atom and volumes by 1.5% on average. Its competing phases and elements may have used any of our builds. Put on one zero, their energies agreed within 0.13 meV per atom in nine of ten, but about one magnetic run in fifty ended in another state."}, "notes": ["A learned potential took the relaxation's first steps, and DFT finished it. No distortion of lower symmetry was looked for, except any that an order of spins or orbitals brings, so the crystal may be unstable against one.", "The hull is built from a list of measured and predicted phases of these elements, in the same method. Most of those were relaxed by a learned potential and then loosely by DFT, which in a few left the potential's cell as it was.", "In our tests the cohesive energies of 22 transition metals missed by 0.4 eV per atom on average, and a compound carries its elements' errors in proportion.", "The states at the Fermi level are averaged over about 0.1 eV.", "A label such as Ti1 counts that element's sites, in the structure's order.", "Our list of phases has no other structure of this formula, so none was compared."], "caution": "Some of these results are doubtful; see the notes after them.", "structure": {"cell": {"a": 4.417, "c": 6.718}, "sites": [["Ti", "1a", 0, 0, 0], ["Ti", "1c", 0.5, 0.5, 0.5], ["Pd", "2g", 0, 0.5, 0.2743], ["Ag", "2g", 0, 0.5, 0.7375], ["In", "1b", 0.5, 0.5, 0], ["Al", "1d", 0, 0, 0.5]], "relaxed_in": "r²SCAN", "before_relaxation": {"source": "a calculated one from the Open Quantum Materials Database", "space_group": "P-4m2", "cell": {"a": 4.51, "c": 6.501}, "sites": [["Ti", "1a", 0, 0, 0], ["Ti", "1c", 0.5, 0.5, 0.5], ["Pd", "2g", 0, 0.5, 0.2697], ["Ag", "2g", 0, 0.5, 0.7355], ["In", "1b", 0.5, 0.5, 0], ["Al", "1d", 0, 0, 0.5]]}}, "values": {"formation_energy_eV_per_atom": -0.388, "energy_above_hull_meV_per_atom": 65, "cohesive_energy_eV_per_atom": 4.05, "band_gap_eV": 0.0, "states_at_fermi_level_per_eV_per_atom": 0.46, "unenhanced_sommerfeld_coefficient_mJ_per_K2_per_mol_of_atoms": 1.09, "density_g_per_cm3": 8.44, "volume_Å3_per_atom": 16.38, "magnetic_order": "antiferromagnetic", "kind_of_order_is_decided_in_this_method": false, "net_moment_μB_per_formula_unit": 0.0, "dimensions_of_bonding": 3, "is_polar": false, "nearest_neighbours_Å": {"Pd–Al": 2.68, "Ti–Pd": 2.68, "Ti–Ag": 2.72, "Ag–In": 2.83}, "neighbours": {"Ti1": "4 Ag at 2.83 Å, 4 Pd at 2.88 Å and 4 In at 3.12 Å", "Ti2": "4 Pd at 2.68 Å, 4 Ag at 2.72 Å and 4 Al at 3.12 Å", "Pd": "4 Ti (2 at 2.68 and 2 at 2.88 Å), 2 Al at 2.68 Å, 2 In at 2.88 Å and 5 Ag (1 at 3.11 and 4 at 3.12 Å)", "Ag": "4 Ti (2 at 2.72 and 2 at 2.83 Å), 2 Al at 2.72 Å, 2 In at 2.83 Å and 5 Pd (1 at 3.11 and 4 at 3.12 Å)", "In": "4 Ag at 2.83 Å, 4 Pd at 2.88 Å and 4 Ti at 3.12 Å", "Al": "4 Pd at 2.68 Å, 4 Ag at 2.72 Å and 4 Ti at 3.12 Å"}, "lowest_mixture_of_other_formulas": [{"formula": "Pd2TiAl", "space_group": "Fm-3m", "share_of_atoms": 0.5, "formation_energy_eV_per_atom": -0.774, "structure_is_from": "the Materials Project"}, {"formula": "TiIn", "space_group": "P4/mmm", "share_of_atoms": 0.25, "formation_energy_eV_per_atom": -0.263, "structure_is_from": "the Materials Project"}, {"formula": "Ag", "share_of_atoms": 0.25}], "energy_above_that_mixture_meV_per_atom": 65}, "notes_on_the_results": {"notes": ["The formation energy is relative to ω-Ti (lower in r²SCAN than its usual form), fcc Pd (ferromagnetic in r²SCAN, unlike the real metal; the moments lower that metal by about 10 meV per Pd atom), fcc Ag, tetragonal In and fcc Al.", "The magnetic order is undecided, since the lowest states are too close to rank with confidence. DFT often gives a metal weak moments that the real one lacks, so this one's may not be real."]}, "run_times": {"relaxation_and_ground_state": ["The learned potential PET-MAD, first guess at the structure, which DFT may not use (8 atoms): 15 s on 4 vCPUs (AMD EPYC).", "r²SCAN single point, 10 runs: from 8 s (8 atoms, 256 k-points, light settings) to 54 s (8 atoms, 640 k-points, spin-polarised) on 4 vCPUs (AMD EPYC), summing to 4.9 min.", "r²SCAN single point, 3 runs (16 atoms, spin-polarised): from 18 s (128 k-points, light settings) to 45 s (320 k-points) on 16 vCPUs (AMD EPYC), summing to 99 s.", "r²SCAN relaxation, 4 runs (8 atoms, 294 k-points, spin-polarised): from 12 s (2 steps) to 44 s (9 steps) on 16 vCPUs (AMD EPYC), summing to 1.7 min.", "r²SCAN single point with band energies (16 atoms, 320 k-points, bands at 174 k-points, spin-polarised): 88 s on 16 vCPUs (AMD EPYC).", "Together these used 98 vCPU-minutes."]}}